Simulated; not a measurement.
{"material": "amorphous Zr₅₇Ta₂₇Si₁₀Nb₆ oxide", "nominal_atomic_percent": {"Nb": 1.9, "O": 68.4, "Si": 3.16, "Ta": 8.53, "Zr": 18.01}, "how_its_cells_were_made": "The learned potential PET-MAD-S 1.6 cooled 6 melts of about 100 atoms (starting temperature 3700 to 4400 K) at 82 to 98 K/ps, with its pressure corrected to DFT's, to 45% of their starting temperature, and then to 300 K in a few ps. VASP, in r²SCAN+rVV10 without spin, then relaxed each glass's atoms and volume at 0 K. Springs kept the hot anions from pairing. So fast a quench leaves more disorder than a real glass has, and the composition may really crystallise or unmix.", "cell": "Number 2 of 6. One cell's values scatter about the glass's.", "atoms_in_the_cell": {"Nb": 2, "O": 67, "Si": 3, "Ta": 8, "Zr": 18}, "structure": {"method": "A learned potential's quench, last relaxed in r²SCAN+rVV10 by our DFT code.", "cubic_cell_side_angstrom": 10.657, "positions_angstrom": {"Nb": [[9.97, 4.69, 7.79], [3.11, 3.72, 5.84]], "O": [[9.46, 1.19, 8.67], [10.51, 6.76, 1.08], [2.4, 5.11, 2.3], [0.79, 6.92, 3.67], [6.59, 2.79, 10.64], [2.0, 7.46, 8.32], [9.94, 5.82, 9.28], [8.83, 4.3, 4.52], [4.43, 6.89, 7.83], [1.56, 5.72, 10.15], [1.67, 0.6, 0.84], [7.26, 4.33, 2.31], [4.49, 6.44, 10.63], [8.35, 8.67, 2.15], [7.67, 9.94, 4.43], [10.1, 4.24, 2.42], [8.41, 5.64, 6.88], [7.78, 1.34, 6.14], [6.03, 4.5, 6.5], [2.88, 9.94, 6.01], [9.94, 2.28, 0.37], [6.34, 6.14, 4.27], [6.63, 5.78, 9.07], [6.99, 9.68, 8.33], [3.21, 9.81, 8.53], [0.27, 0.75, 4.54], [7.45, 7.84, 6.13], [5.08, 8.69, 6.17], [1.81, 2.31, 5.82], [2.34, 8.14, 0.3], [2.65, 7.43, 5.54], [9.99, 8.15, 8.17], [8.77, 8.27, 10.32], [0.28, 9.5, 2.34], [5.12, 1.24, 9.21], [1.7, 3.28, 0.47], [8.56, 4.32, 0.05], [6.35, 9.15, 0.42], [0.93, 0.73, 7.68], [1.43, 2.37, 2.85], [4.13, 9.94, 0.7], [6.49, 2.83, 4.5], [8.9, 1.84, 3.56], [9.93, 3.04, 6.28], [4.19, 2.39, 6.62], [2.84, 10.5, 3.33], [0.19, 5.88, 6.69], [1.49, 4.56, 4.71], [6.36, 0.97, 2.28], [5.66, 8.68, 3.09], [8.7, 6.39, 2.97], [2.7, 1.84, 9.1], [4.38, 3.97, 9.58], [8.23, 3.42, 8.2], [3.48, 7.55, 2.92], [4.81, 4.42, 1.7], [4.08, 2.08, 0.73], [2.76, 4.65, 7.38], [9.47, 8.14, 4.51], [9.08, 9.86, 6.78], [3.96, 5.24, 4.8], [0.28, 3.49, 8.95], [3.81, 3.05, 3.65], [6.74, 6.85, 1.15], [5.47, 0.29, 5.0], [7.87, 0.59, 10.4], [0.57, 9.78, 9.81]], "Si": [[8.65, 4.78, 2.97], [4.12, 2.38, 9.75], [7.61, 8.19, 0.77]], "Ta": [[3.07, 3.37, 1.91], [2.48, 9.84, 10.34], [7.26, 1.1, 3.88], [2.51, 6.23, 3.9], [3.25, 8.26, 7.11], [10.17, 7.8, 2.65], [8.34, 2.51, 9.93], [1.22, 0.44, 2.85]], "Zr": [[5.56, 4.39, 3.61], [5.92, 0.58, 0.35], [3.25, 5.69, 9.14], [10.03, 0.94, 6.44], [4.29, 9.5, 4.39], [0.03, 4.54, 0.36], [0.41, 7.51, 9.81], [0.7, 1.62, 9.74], [7.34, 7.81, 3.9], [6.36, 6.28, 7.22], [2.86, 0.96, 7.12], [6.86, 9.96, 6.38], [8.84, 9.84, 8.94], [6.32, 4.92, 0.21], [4.67, 7.96, 1.24], [7.67, 3.43, 6.13], [0.09, 3.17, 4.27], [9.51, 7.45, 6.39]]}}, "density": {"method": "The volume that VASP's r²SCAN+rVV10 gave after the learned potential's quench.", "known_error": "It was 4% from the measured density (root mean square) in 45 oxide glasses and dense films.", "g_per_cm3": 6.08}, "thermal_conductivity": {"method": "Calculated by the harmonic theory of Allen and Feldman, in r²SCAN+rVV10 without spin, by our plane-wave PAW DFT code. That relaxed the cell's atoms again at its volume, to 0.003 eV/Å, and found its force constants by perturbation theory, at 500 eV and Γ. They were interpolated to 4×4×4 wavevectors, with the long-ranged forces of the Born charges. A mode's diffusivity sums its couplings to the others by the heat flux, and we gave that sum's delta function a Gaussian's standard deviation of 1.2 meV, which is four spacings of the lower half of the modes. The modes have Bose–Einstein statistics, and the structure is frozen at every temperature. Anharmonicity, the long free paths of sound waves, any electrons' heat and a film's interfaces are left out.", "known_error": "It usually reads low, and it failed its check on films. For about 55 bulk oxide glasses at room temperature, it gave a median 0.8 of the measured value, and 0.65 to 1.1 for eight in ten. About a quarter of those were measured as diffusivities, which we multiplied by our own heat capacities. For 19 oxide and nitride films the median was 0.8 too, but that range was 0.5 to 1.6, and it predicted the changes between one laboratory's films no better than assuming none. In–Zn and In–Ga–Zn oxides read 0.45 to 0.75, and no oxide of Hf or Zr could be checked. Other temperatures are nearly unchecked, and the cold values can be much lower still, as Si₃N₄'s was at 100 K.", "at_300_k_w_per_m_k": 0.91, "along_x_y_and_z_at_300_k_w_per_m_k": [0.889, 0.922, 0.918], "by_temperature_w_per_m_k": {"100 K": 0.43, "150 K": 0.613, "200 K": 0.746, "250 K": 0.841, "300 K": 0.91, "400 K": 0.996, "500 K": 1.04, "600 K": 1.07}}, "dielectric_response": {"method": "Perturbation theory in r²SCAN+rVV10 by our DFT code, on a shifted 2×2×2 mesh, with the ions' part from the harmonic modes at Γ. One soft mode can dominate that part in a cell.", "known_error": "These weren't themselves checked against measurements. In 356 oxide cells both constants were a median 2% above those of a method in VASP, whose static constant erred by about 25% against measured oxides. That one was 1.6 to 1.8 times too high for five of nine films with much La or Zr, and only 0.4 to 0.6 of the four highest measured constants, those of Nb₂O₅, SrTa₂O₆, LaLuO₃ and a bismuth borate.", "electronic_dielectric_constant": 4.57, "static_dielectric_constant": 23.6, "mean_born_charges_e": {"Nb": 5.5, "O": -2.48, "Si": 3.61, "Ta": 6.21, "Zr": 5.25}}, "run_times": ["r²SCAN+rVV10 relaxation, perturbation theory with a field and Allen–Feldman sums in our DFT code (98 atoms): 498 s on 16 vCPUs (AMD EPYC)."]}